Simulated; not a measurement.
{"material": "amorphous SiO₂/largely crystalline HfO₂ with an oxide layer of 75% Po and 25% La", "family": "dipole layers between amorphous silica and largely crystalline hafnia", "design": {"dopant": "La", "codopant": "Po", "share": 75}, "added_cations_1e14_per_cm2": {"La": 1.81, "Po": 5.44}, "method": "Learned potentials made this structure. NEP89 quenched the two films, and PET-MAD relaxed them, and then, with every mass set to 25 u, melted the middle of the stack at 5000 K, held it at 3200 K for 4.5 ps, cooled it to 1400 K in 9 ps and then to 100 K, and relaxed it. r²SCAN at 500 eV (PAW, Γ point, dipole correction) then relaxed it for up to 12 steps, towards 0.12 eV/Å. Atoms tagged 0 stayed where the potentials put them, and those tagged 2 moved as one body. The undoped stacks' and crystalline oxides' values were calculated beforehand in the DFT code, with the same PAW files. A threshold shift is the vacuum step of a blank, which is the same stack with a layer of HfO₂, less this stack's.", "check_against_measurements": "This method missed its check: for six elements, differences between mean shifts were 0.32 V off, where 0.25 was allowed and predicting no change gives 0.44. That supports a large change's direction, and not its size. The other quantities are unchecked. No measured shift was compared for Po.", "limits": "There is no silicon channel, gate metal or fixed charge, and the layer was put at the interface by hand. The potentials have no explicit long-range electrostatics. PET-MAD's energies favour large dipoles more than r²SCAN's do, so it probably exaggerates differences between layers. The slab's free faces can set its gap. The melt's height is fixed by an assumed volume for each oxide, which the added thickness mostly repeats.", "note": "This is one small glass. Its step scatters from glass to glass by 0.6 to 1.2 V, depending on the layer, so only the mean of many is a prediction. A state's shares are as the DFT code divides it among the atoms, and another division would give other shares.", "zero_of_the_shifts": "The blank only adds HfO₂ to HfO₂, which should shift nothing, yet its vacuum step lies 0.26 ± 0.05 V from that of the stack with no layer, for an unknown cause. So the zero of these shifts is unsure by about that much, and those from the blank were mostly more negative than the measured ones.", "threshold_shift_of_all_cells_V": {"mean": -0.697, "standard_error": 0.066, "cells": 127, "mean_from_the_stack_with_no_layer": -0.438}, "r2SCAN": {"vacuum_step_hafnia_less_silica_eV": -1.101, "slab_gap_eV": 3.006, "highest_filled_state_shares": {"Si": 0.0, "O": 0.96, "Hf": 0.04, "La": 0.0, "Po": 0.0}, "lowest_empty_state_shares": {"Si": 0.01, "O": 0.48, "Hf": 0.02, "La": 0.01, "Po": 0.47}, "threshold_shift_V": -0.292, "largest_force_left_eV_per_angstrom": 0.113, "dopants": {"La": {"effective_coordination_number": 5.88, "oxygen_bond_angstrom": 2.462, "share_of_its_oxygens_on_Si": 0.15, "share_of_its_oxygens_on_Hf": 0.62}, "Po": {"effective_coordination_number": 3.63, "oxygen_bond_angstrom": 2.081, "share_of_its_oxygens_on_Si": 0.45, "share_of_its_oxygens_on_Hf": 0.35}}, "Si_O_Si_bridges": 44, "oxygens_on_one_Si": 9, "O_O_bonds": 0}, "structure_from_the_learned_potentials": {"cell_angstrom": [10.5, 10.5, 29.0], "elements": "Si O O O O O O O O O Si Si O Si O O O O O Si O O Si Si Si O O Si O O O O O Si Si Si Si O O O Si O Si O O Si O Si O O O O O O O Si Si O O Si O Si Si O O Si O O O O O Si Hf Hf O Hf Hf O O O Hf O Hf O O O O O O O O O O O Hf Hf O O O O O O O O O O O Hf O O O Hf O Hf Hf O Hf O O Hf O Hf Hf O O Hf O O Hf O O Hf Hf O Hf O O O Hf O Hf O O Hf La Po O Po Po O O O O La O O Po O Po O O O O O O Po O", "tags": "01001000000011111010000110011010001111010101011010101011001001100001111011121212221222222221112211222112122112121211121212221112211121211112122111111111111111111111111", "positions_angstrom": [[1.001, 0.464, 6.036], [10.126, 9.824, 12.291], [0.733, 9.462, 5.409], [10.414, 1.648, 5.694], [1.153, 9.327, 9.665], [9.079, 9.995, 8.373], [3.467, 5.588, 7.248], [7.79, 6.24, 5.048], [2.524, 7.428, 5.423], [0.857, 7.606, 7.361], [3.625, 1.691, 6.5], [9.263, 5.832, 5.631], [8.868, 1.599, 12.219], [2.578, 8.675, 10.143], [6.272, 1.958, 12.169], [7.894, 4.031, 11.98], [7.576, 6.591, 11.313], [1.061, 4.887, 7.598], [8.182, 8.775, 13.803], [0.24, 6.236, 7.991], [2.949, 3.075, 6.986], [9.174, 3.035, 7.728], [0.988, 7.881, 5.758], [8.452, 5.274, 11.057], [3.217, 4.428, 10.887], [4.939, 6.402, 5.1], [7.831, 2.153, 5.67], [10.286, 0.859, 11.754], [10.482, 6.366, 9.56], [4.55, 7.909, 7.18], [4.717, 1.069, 10.309], [6.599, 3.22, 7.728], [0.977, 0.293, 7.642], [2.572, 4.368, 7.861], [7.678, 2.486, 11.545], [0.115, 10.348, 8.941], [0.948, 6.166, 10.895], [7.469, 9.039, 10.239], [10.41, 6.859, 5.038], [5.745, 8.305, 12.061], [3.802, 6.824, 6.215], [7.71, 2.328, 9.941], [9.294, 2.764, 6.104], [8.208, 4.77, 9.513], [5.089, 1.95, 5.832], [6.608, 7.761, 10.792], [3.255, 4.136, 9.302], [7.906, 3.385, 8.705], [1.632, 4.656, 11.114], [3.947, 0.714, 7.733], [2.892, 8.93, 11.727], [9.305, 6.053, 7.255], [10.344, 0.935, 10.135], [6.349, 5.993, 7.21], [2.26, 7.06, 10.067], [4.699, 1.794, 11.739], [7.565, 9.588, 8.704], [6.233, 4.165, 5.273], [1.374, 6.782, 12.409], [6.339, 5.727, 5.603], [6.504, 0.295, 8.478], [4.811, 0.168, 8.965], [9.716, 9.349, 13.797], [2.498, 0.951, 5.588], [7.126, 8.416, 7.685], [6.422, 2.822, 6.141], [9.533, 4.225, 5.378], [9.924, 5.568, 11.709], [5.744, 7.194, 9.528], [4.062, 5.665, 11.561], [3.923, 9.323, 9.383], [5.906, 7.376, 7.915], [1.576, 2.895, 19.653], [8.615, 3.041, 19.744], [6.81, 9.757, 20.288], [8.709, 7.152, 23.533], [5.272, 8.506, 19.868], [1.705, 8.407, 21.949], [3.49, 9.499, 20.424], [1.708, 0.432, 22.143], [3.458, 9.819, 22.432], [5.208, 8.407, 21.951], [10.43, 5.654, 18.529], [10.461, 6.003, 23.957], [3.458, 3.196, 23.904], [8.708, 5.68, 22.147], [10.458, 8.442, 23.906], [5.206, 3.156, 21.947], [6.954, 3.195, 23.903], [6.957, 8.445, 23.908], [3.459, 0.756, 23.957], [1.349, 1.65, 17.941], [3.422, 4.306, 20.311], [10.418, 9.159, 16.924], [3.458, 4.568, 22.432], [10.458, 9.817, 22.435], [4.961, 4.332, 18.25], [6.816, 1.869, 19.11], [10.458, 3.194, 23.902], [6.957, 0.755, 23.962], [1.708, 3.157, 21.947], [8.659, 9.673, 18.641], [6.89, 7.07, 20.072], [3.459, 6.005, 23.96], [3.657, 7.069, 19.899], [8.707, 8.407, 21.951], [5.21, 0.431, 22.143], [10.493, 0.117, 18.457], [9.881, 0.234, 14.689], [5.207, 5.682, 22.144], [1.681, 6.968, 18.229], [6.957, 9.818, 22.437], [10.212, 1.763, 19.788], [1.709, 7.152, 23.531], [5.164, 3.074, 19.801], [10.446, 4.28, 20.236], [6.977, 0.028, 18.106], [8.707, 0.431, 22.148], [8.835, 4.259, 18.215], [5.208, 1.903, 23.531], [4.325, 6.778, 17.16], [8.708, 1.903, 23.532], [5.207, 7.153, 23.533], [6.956, 6.006, 23.957], [8.862, 6.896, 18.204], [4.917, 8.642, 16.582], [4.054, 0.95, 13.0], [10.458, 0.755, 23.958], [1.709, 1.904, 23.53], [0.191, 6.046, 16.269], [0.073, 9.554, 20.266], [1.817, 8.299, 19.885], [6.956, 4.568, 22.432], [8.776, 1.221, 17.268], [10.459, 4.568, 22.432], [4.876, 10.165, 18.241], [6.929, 4.209, 20.284], [9.951, 3.15, 15.096], [8.695, 8.069, 19.863], [1.711, 5.682, 22.141], [3.135, 0.662, 17.655], [3.454, 8.446, 23.902], [8.707, 3.157, 21.949], [3.349, 5.628, 18.605], [0.426, 5.059, 14.01], [3.647, 4.14, 15.615], [6.496, 10.197, 16.016], [1.204, 7.868, 16.181], [6.321, 9.581, 13.762], [2.294, 3.28, 14.133], [3.862, 3.146, 11.622], [5.382, 4.11, 14.823], [3.479, 1.87, 15.973], [6.894, 5.827, 18.074], [6.359, 8.321, 17.98], [3.269, 9.696, 16.153], [8.612, 1.738, 15.316], [5.391, 8.084, 14.688], [3.386, 7.154, 12.827], [1.048, 1.601, 12.429], [3.528, 1.924, 19.303], [0.0, 7.008, 20.091], [1.7, 4.386, 18.306], [2.666, 5.79, 14.47], [0.147, 8.157, 14.317], [2.324, 1.247, 14.136], [1.885, 9.738, 18.458]]}, "structure_after_r2SCAN": {"cell_angstrom": [10.5, 10.5, 29.0], "elements": "Si O O O O O O O O O Si Si O Si O O O O O Si O O Si Si Si O O Si O O O O O Si Si Si Si O O O Si O Si O O Si O Si O O O O O O O Si Si O O Si O Si Si O O Si O O O O O Si Hf Hf O Hf Hf O O O Hf O Hf O O O O O O O O O O O Hf Hf O O O O O O O O O O O Hf O O O Hf O Hf Hf O Hf O O Hf O Hf Hf O O Hf O O Hf O O Hf Hf O Hf O O O Hf O Hf O O Hf La Po O Po Po O O O O La O O Po O Po O O O O O O Po O", "tags": "01001000000011111010000110011010001111010101011010101011001001100001111011121212221222222221112211222112122112121211121212221112211121211112122111111111111111111111111", "positions_angstrom": [[1.001, 0.464, 6.036], [9.953, 9.902, 12.17], [0.733, 9.462, 5.409], [10.414, 1.648, 5.694], [1.128, 9.354, 9.68], [9.079, 9.995, 8.373], [3.467, 5.588, 7.248], [7.79, 6.24, 5.048], [2.524, 7.428, 5.423], [0.857, 7.606, 7.361], [3.625, 1.691, 6.5], [9.263, 5.832, 5.631], [8.896, 1.746, 12.195], [2.562, 8.73, 10.171], [6.276, 1.947, 12.181], [7.776, 4.088, 11.961], [7.592, 6.637, 11.305], [1.061, 4.887, 7.598], [8.022, 8.948, 13.784], [0.24, 6.236, 7.991], [2.949, 3.075, 6.986], [9.174, 3.035, 7.728], [0.988, 7.881, 5.758], [8.413, 5.291, 11.04], [3.226, 4.43, 10.882], [4.939, 6.402, 5.1], [7.831, 2.153, 5.67], [10.252, 0.927, 11.681], [10.502, 6.402, 9.557], [4.55, 7.909, 7.18], [4.742, 1.064, 10.305], [6.599, 3.22, 7.728], [0.977, 0.293, 7.642], [2.572, 4.368, 7.861], [7.646, 2.536, 11.53], [0.105, 10.366, 8.931], [0.937, 6.18, 10.895], [7.438, 9.05, 10.236], [10.41, 6.859, 5.038], [5.662, 8.28, 11.997], [3.802, 6.824, 6.215], [7.682, 2.34, 9.936], [9.294, 2.764, 6.104], [8.197, 4.781, 9.498], [5.089, 1.95, 5.832], [6.58, 7.766, 10.775], [3.243, 4.13, 9.3], [7.906, 3.385, 8.705], [1.644, 4.683, 11.125], [3.947, 0.714, 7.733], [2.838, 9.015, 11.754], [9.305, 6.053, 7.255], [10.328, 1.009, 10.065], [6.349, 5.993, 7.21], [2.285, 7.101, 10.118], [4.704, 1.794, 11.726], [7.565, 9.588, 8.704], [6.233, 4.165, 5.273], [1.297, 6.828, 12.386], [6.339, 5.727, 5.603], [6.504, 0.295, 8.478], [4.816, 0.168, 8.959], [9.57, 9.46, 13.69], [2.498, 0.951, 5.588], [7.126, 8.416, 7.685], [6.422, 2.822, 6.141], [9.533, 4.225, 5.378], [9.899, 5.517, 11.67], [5.738, 7.172, 9.516], [4.078, 5.651, 11.549], [3.917, 9.335, 9.396], [5.906, 7.376, 7.915], [1.14, 2.871, 19.432], [8.198, 3.039, 19.501], [6.367, 9.698, 20.051], [8.263, 7.142, 23.282], [4.823, 8.466, 19.626], [1.259, 8.396, 21.698], [3.032, 9.512, 20.14], [1.262, 0.422, 21.892], [3.012, 9.808, 22.181], [4.762, 8.396, 21.7], [9.991, 5.645, 18.295], [10.015, 5.992, 23.705], [3.012, 3.185, 23.652], [8.262, 5.67, 21.896], [10.012, 8.432, 23.654], [4.76, 3.146, 21.696], [6.508, 3.184, 23.652], [6.511, 8.434, 23.657], [3.013, 0.745, 23.706], [0.976, 1.583, 17.744], [2.986, 4.273, 20.077], [9.89, 9.096, 16.722], [3.012, 4.557, 22.181], [10.012, 9.807, 22.184], [4.504, 4.296, 18.019], [6.379, 1.85, 18.861], [10.013, 3.184, 23.65], [6.511, 0.745, 23.711], [1.262, 3.147, 21.696], [8.244, 9.704, 18.492], [6.399, 7.011, 19.798], [3.013, 5.994, 23.708], [3.209, 7.041, 19.768], [8.261, 8.396, 21.7], [4.764, 0.421, 21.892], [10.08, 0.086, 18.218], [9.794, 0.353, 14.574], [4.761, 5.671, 21.893], [1.269, 6.895, 18.081], [6.512, 9.807, 22.186], [9.78, 1.765, 19.53], [1.264, 7.142, 23.28], [4.759, 3.04, 19.583], [9.994, 4.274, 19.981], [6.592, 0.02, 17.871], [8.261, 0.42, 21.897], [8.408, 4.227, 17.936], [4.763, 1.892, 23.28], [3.948, 6.813, 17.064], [8.262, 1.892, 23.281], [4.761, 7.142, 23.282], [6.51, 5.995, 23.706], [8.414, 6.866, 17.953], [4.553, 8.63, 16.376], [4.062, 0.96, 12.992], [10.013, 0.745, 23.706], [1.263, 1.894, 23.279], [-0.126, 6.099, 16.038], [-0.271, 9.586, 20.01], [1.377, 8.282, 19.663], [6.51, 4.558, 22.181], [8.444, 1.217, 17.041], [10.013, 4.558, 22.18], [4.485, 10.087, 18.025], [6.494, 4.187, 20.013], [9.859, 3.177, 15.051], [8.176, 8.025, 19.612], [1.265, 5.672, 21.889], [2.764, 0.619, 17.515], [3.008, 8.435, 23.651], [8.261, 3.146, 21.697], [2.905, 5.614, 18.471], [0.383, 5.024, 13.933], [3.51, 4.171, 15.585], [6.123, 10.249, 15.796], [0.844, 7.943, 16.083], [6.127, 9.619, 13.685], [2.316, 3.285, 13.99], [3.87, 3.139, 11.597], [5.342, 4.212, 15.033], [3.291, 1.897, 15.953], [6.464, 5.762, 17.763], [6.043, 8.343, 17.714], [2.958, 9.75, 15.836], [8.485, 1.822, 15.133], [5.206, 8.072, 14.542], [3.331, 7.156, 12.743], [1.053, 1.582, 12.348], [3.124, 1.883, 19.124], [-0.486, 7.012, 19.846], [1.28, 4.341, 18.084], [2.606, 5.86, 14.434], [0.052, 8.292, 14.155], [2.3, 1.254, 14.056], [1.474, 9.595, 18.073]]}, "run_times": ["melt and quench of 2 cells with the learned potential PET-MAD, 64 runs (167 atoms): 2,121 to 5,614 s each on 4 vCPUs (AMD EPYC, Intel Xeon).", "r²SCAN relaxation, 128 runs (167 atoms): 525 to 2,650 s each on 16 vCPUs (AMD EPYC, Intel Xeon).", "HSE06 single point, 4 runs (167 atoms): 605 to 1,013 s each on 16 vCPUs (AMD EPYC)."]}